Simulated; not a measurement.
{"formula": "Y2Ir3CuGe4", "space_group": "P-4m2", "property": "band gap", "method": {"name": "HSE06, without phonons or spin–orbit coupling", "program": "dft", "known_error": "In our tests HSE06 closed several narrow gaps, of up to 0.3 eV, and an optical one of 0.75 eV. A zero can also be false where the real crystal has a lower symmetry."}, "structure": {"cell": {"a": 4.183, "c": 10.1}, "sites": [["Y", "2g", 0, 0.5, 0.2533], ["Ir", "1a", 0, 0, 0], ["Ir", "2g", 0, 0.5, 0.6293], ["Cu", "1b", 0.5, 0.5, 0], ["Ge", "1c", 0.5, 0.5, 0.5], ["Ge", "1d", 0, 0, 0.5], ["Ge", "2g", 0, 0.5, 0.8679]], "relaxed_in": "r²SCAN", "starting_structure": "a calculated one from the Alexandria database"}, "values": {"band_gap_eV": 0.0, "band_gap_with_spin_orbit_eV": null}, "ground_state": {"method": "r²SCAN", "program": "dft", "energy_above_hull_meV_per_atom": 53, "band_gap_eV": 0.0, "band_gap_with_spin_orbit_eV": 0.0, "magnetic_order": "none"}, "notes_on_the_results": {"notes": ["HSE06 with spin–orbit coupling wasn't run, since so plain a metal would have no gap with it either."]}, "run_times": {"this_property": ["HSE06 single point with band energies (10 atoms, 147 k-points, bands at 7 k-points): 53 s on 16 vCPUs (AMD EPYC)."]}}